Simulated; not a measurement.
{"formula": "HfTiRuIr", "space_group": "F-43m", "property": "relaxed structure and formation energy", "method": {"name": "r²SCAN", "program": "dft", "known_error": "On alloys and other crystals with few anions or none in our tests, it missed measured formation enthalpies by 0.05 eV per atom and volumes by 1.5% on average. Its competing phases and elements may have used any of our builds. Put on one zero, their energies agreed within 0.13 meV per atom in nine of ten, but about one magnetic run in fifty ended in another state."}, "notes": ["A learned potential took the relaxation's first steps, and DFT finished it. No distortion of lower symmetry was looked for, except any that an order of spins or orbitals brings, so the crystal may be unstable against one.", "The values with spin–orbit coupling rest on a further run, with no atom moved and the spins started along c. All the others leave it out.", "The hull is built from a list of measured and predicted phases of these elements, in the same method. Most of those were relaxed by a learned potential and then loosely by DFT, which in a few left the potential's cell as it was.", "In our tests the cohesive energies of 22 transition metals missed by 0.4 eV per atom on average, and a compound carries its elements' errors in proportion.", "The states at the Fermi level are averaged over about 0.1 eV.", "Our list of phases has no other structure of this formula, so none was compared.", "The magnetic orders were compared without spin–orbit coupling, which is strong on Ru, and can change which is lowest."], "caution": "Some of these results are doubtful; see the notes after them.", "structure": {"cell": {"a": 6.34}, "sites": [["Hf", "4a", 0, 0, 0], ["Ti", "4b", 0.5, 0.5, 0.5], ["Ru", "4c", 0.25, 0.25, 0.25], ["Ir", "4d", 0.75, 0.75, 0.75]], "relaxed_in": "r²SCAN", "before_relaxation": {"source": "a calculated one from the Alexandria database", "space_group": "F-43m", "cell": {"a": 6.368}, "sites": [["Hf", "4a", 0, 0, 0], ["Ti", "4b", 0.5, 0.5, 0.5], ["Ru", "4c", 0.25, 0.25, 0.25], ["Ir", "4d", 0.75, 0.75, 0.75]]}}, "values": {"formation_energy_eV_per_atom": -0.846, "energy_above_hull_meV_per_atom": 99, "cohesive_energy_eV_per_atom": 6.96, "band_gap_eV": 0.0, "states_at_fermi_level_per_eV_per_atom": 0.76, "unenhanced_sommerfeld_coefficient_mJ_per_K2_per_mol_of_atoms": 1.8, "density_g_per_cm3": 13.54, "volume_Å3_per_atom": 15.93, "magnetic_order": "ferromagnetic", "kind_of_order_is_decided_in_this_method": false, "net_moment_μB_per_formula_unit": 0.5, "formation_energy_with_spin_orbit_eV_per_atom": -0.851, "band_gap_with_spin_orbit_eV": 0.0, "states_at_fermi_level_with_spin_orbit_per_eV_per_atom": 0.74, "dimensions_of_bonding": 3, "is_polar": false, "nearest_neighbours_Å": {"Hf–Ir": 2.75, "Hf–Ru": 2.75, "Ti–Ru": 2.75}, "neighbours": {"Hf": "4 Ru at 2.75 Å, 4 Ir at 2.75 Å and 6 Ti at 3.17 Å", "Ti": "4 Ru at 2.75 Å, 4 Ir at 2.75 Å and 6 Hf at 3.17 Å", "Ru": "4 Hf at 2.75 Å, 4 Ti at 2.75 Å and 6 Ir at 3.17 Å", "Ir": "4 Hf at 2.75 Å, 4 Ti at 2.75 Å and 6 Ru at 3.17 Å"}, "lowest_mixture_of_other_formulas": [{"formula": "TiRu", "space_group": "Pm-3m", "share_of_atoms": 0.5, "formation_energy_eV_per_atom": -0.839, "structure_is_from": "the Materials Project"}, {"formula": "HfIr", "space_group": "Cmcm", "share_of_atoms": 0.5, "formation_energy_eV_per_atom": -1.053, "structure_is_by_analogy": true}], "energy_above_that_mixture_meV_per_atom": 99}, "notes_on_the_results": {"notes": ["The formation energy is relative to hcp Hf, ω-Ti (lower in r²SCAN than its usual form), hcp Ru and fcc Ir.", "The magnetic order is undecided, since the lowest states are too close to rank with confidence. DFT often gives a metal weak moments that the real one lacks, so this one's may not be real."]}, "run_times": {"relaxation_and_ground_state": ["The learned potential PET-MAD, first guess at the structure, which DFT may not use (4 atoms): 14 s on 4 vCPUs (AMD EPYC).", "r²SCAN single point, 6 runs: from 4 s (4 atoms, 8×8×8 k-mesh, light settings) to 31 s (8 atoms, 256 k-points, spin-polarised, light settings) on 4 vCPUs, summing to 95 s.", "r²SCAN single point (8 atoms, 1,728 k-points, spin-polarised): 26 s on 16 vCPUs (AMD EPYC).", "r²SCAN relaxation, 2 runs (4 atoms, 8×8×8 k-mesh, spin-polarised): 12 s (5 steps) and 25 s (4 steps) on 4 vCPUs.", "r²SCAN relaxation, 2 runs (4 atoms, spin-polarised, 4 steps): 21 s (3,456 k-points) and 30 s (15×15×15 k-mesh) on 16 vCPUs (Intel Xeon).", "r²SCAN single point, 2 runs (8 atoms, 256 k-points, spin-polarised, light settings): 31 to 58 s each on 4 vCPUs.", "r²SCAN single point with band energies (4 atoms, 3,456 k-points, bands at 132 k-points, spin-polarised): 30 s on 4 vCPUs (AMD EPYC).", "r²SCAN single point with density of states (4 atoms, 13×13×13 k-mesh, spin-polarised): 40 s on 4 vCPUs (Intel Xeon).", "r²SCAN+SOC single point with density of states (4 atoms, 13×13×13 k-mesh): 55 s on 16 vCPUs (Intel Xeon).", "Together these used 56 vCPU-minutes."]}}